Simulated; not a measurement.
{"series": "recombinative desorption, as the crystal changes (reaction: H* + H* → H₂(g); face: (001)-2×1; cover of the other sites: none; site: neighbouring atoms of two dimers in one row; a guest atom: with one Sn atom as the first atom's partner in its dimer)", "what_changes": "the crystal", "about": "These values are gathered from the members' own records, and the series may have further members that aren't given here. A pair of members is compared in the methods that have both. The methods disagree on it if two put it in opposite orders, each by more than any stated margin, and it's otherwise too close to tell if one is within that margin. Signs are counted likewise. A percentage is null where the mean size is within the margin. Agreement between methods doesn't show that they're right.", "quantities": [{"quantity": "the barrier from the lowest earlier minimum on the surface to the saddle, in eV", "methods_and_checks": ["Plane-wave PAW DFT on slabs in the DFT code, with no zero-point terms. A learned potential proposed the structures, r²SCAN+rVV10 converged them, and any other method is a single point on those. This sort of step missed our check against measurements. Against 6 measured barriers to the desorption of H₂ from Si, Ge and diamond, and of HCl and HBr from Ge, with zero-point terms added and the lowest of our mechanisms for each, r²SCAN+rVV10 was off by 0.33 eV on average (15% of their mean size), and too high in 4. On the same structures the error was 0.34 eV (15%) in HSE06-D3(BJ), 0.43 eV (19%) in rev-vdW-DF2, 0.49 eV (21%) in RPBE. Of 8 differences over 0.3 eV between those cases, r²SCAN+rVV10 had the right sign in 8, and was off by 0.63 eV (39%) on average. Most of the references rest on desorption peaks with an assumed prefactor, and are uncertain by about 15%. The largest misses, on diamond, are each for one mechanism. RPBE has no dispersion term, so can put a state that dispersion binds, as it does a large adsorbed molecule, far too high. The methods' agreement is therefore also counted without it."], "members": [{"member": "Ge, at neighbouring atoms of two dimers in one row (Ge–H and Ge–H)", "r²SCAN+rVV10": 1.57, "HSE06-D3(BJ)": 1.65, "rev-vdW-DF2": 1.29, "RPBE": 1.34}, {"member": "Si, at neighbouring atoms of two dimers in one row (Si–H and Si–H)", "r²SCAN+rVV10": 2.07, "HSE06-D3(BJ)": 2.01, "rev-vdW-DF2": 1.87, "RPBE": 1.89}], "agreement": {"margin": 0.03, "all methods but RPBE": {"on_each_member's_sign": {"agree": 2, "disagree": 0}, "on_each_pair's_order": {"agree": 1, "disagree": 0}}, "all methods": {"on_each_member's_sign": {"agree": 2, "disagree": 0}, "on_each_pair's_order": {"agree": 1, "disagree": 0}}, "HSE06-D3(BJ) against r²SCAN+rVV10": {"on_each_member's_sign": {"agree": 2, "disagree": 0}, "on_each_pair's_order": {"agree": 1, "disagree": 0}, "mean_difference": 0.01, "mean_absolute_difference_as_percent_of_the_mean_size": 3.8, "mean_absolute_difference_in_changes_between_members_as_percent_of_their_mean_size": 28.0}, "rev-vdW-DF2 against r²SCAN+rVV10": {"on_each_member's_sign": {"agree": 2, "disagree": 0}, "on_each_pair's_order": {"agree": 1, "disagree": 0}, "mean_difference": -0.24, "mean_absolute_difference_as_percent_of_the_mean_size": 13.2, "mean_absolute_difference_in_changes_between_members_as_percent_of_their_mean_size": 16.0}, "RPBE against r²SCAN+rVV10": {"on_each_member's_sign": {"agree": 2, "disagree": 0}, "on_each_pair's_order": {"agree": 1, "disagree": 0}, "mean_difference": -0.205, "mean_absolute_difference_as_percent_of_the_mean_size": 11.3, "mean_absolute_difference_in_changes_between_members_as_percent_of_their_mean_size": 10.0}}}, {"quantity": "the largest rise on the whole way from the reactants to the products, any desorption included, in eV", "methods_and_checks": ["Plane-wave PAW DFT on slabs in the DFT code, with no zero-point terms. A learned potential proposed the structures, r²SCAN+rVV10 converged them, and any other method is a single point on those. This sort of step missed our check against measurements. Against 6 measured barriers to the desorption of H₂ from Si, Ge and diamond, and of HCl and HBr from Ge, with zero-point terms added and the lowest of our mechanisms for each, r²SCAN+rVV10 was off by 0.33 eV on average (15% of their mean size), and too high in 4. On the same structures the error was 0.34 eV (15%) in HSE06-D3(BJ), 0.43 eV (19%) in rev-vdW-DF2, 0.49 eV (21%) in RPBE. Of 8 differences over 0.3 eV between those cases, r²SCAN+rVV10 had the right sign in 8, and was off by 0.63 eV (39%) on average. Most of the references rest on desorption peaks with an assumed prefactor, and are uncertain by about 15%. The largest misses, on diamond, are each for one mechanism. RPBE has no dispersion term, so can put a state that dispersion binds, as it does a large adsorbed molecule, far too high. The methods' agreement is therefore also counted without it."], "members": [{"member": "Ge, at neighbouring atoms of two dimers in one row (Ge–H and Ge–H)", "r²SCAN+rVV10": 1.57, "HSE06-D3(BJ)": 1.65, "rev-vdW-DF2": 1.29, "RPBE": 1.34}, {"member": "Si, at neighbouring atoms of two dimers in one row (Si–H and Si–H)", "r²SCAN+rVV10": 2.07, "HSE06-D3(BJ)": 2.01, "rev-vdW-DF2": 1.87, "RPBE": 1.89}], "agreement": {"margin": 0.03, "all methods but RPBE": {"on_each_member's_sign": {"agree": 2, "disagree": 0}, "on_each_pair's_order": {"agree": 1, "disagree": 0}}, "all methods": {"on_each_member's_sign": {"agree": 2, "disagree": 0}, "on_each_pair's_order": {"agree": 1, "disagree": 0}}, "HSE06-D3(BJ) against r²SCAN+rVV10": {"on_each_member's_sign": {"agree": 2, "disagree": 0}, "on_each_pair's_order": {"agree": 1, "disagree": 0}, "mean_difference": 0.01, "mean_absolute_difference_as_percent_of_the_mean_size": 3.8, "mean_absolute_difference_in_changes_between_members_as_percent_of_their_mean_size": 28.0}, "rev-vdW-DF2 against r²SCAN+rVV10": {"on_each_member's_sign": {"agree": 2, "disagree": 0}, "on_each_pair's_order": {"agree": 1, "disagree": 0}, "mean_difference": -0.24, "mean_absolute_difference_as_percent_of_the_mean_size": 13.2, "mean_absolute_difference_in_changes_between_members_as_percent_of_their_mean_size": 16.0}, "RPBE against r²SCAN+rVV10": {"on_each_member's_sign": {"agree": 2, "disagree": 0}, "on_each_pair's_order": {"agree": 1, "disagree": 0}, "mean_difference": -0.205, "mean_absolute_difference_as_percent_of_the_mean_size": 11.3, "mean_absolute_difference_in_changes_between_members_as_percent_of_their_mean_size": 10.0}}}, {"quantity": "the reaction energy, in eV", "methods_and_checks": ["Plane-wave PAW DFT on slabs in the DFT code, with no zero-point terms. A learned potential proposed the structures, r²SCAN+rVV10 converged them, and any other method is a single point on those. This sort of step missed our check against measurements. Against 6 measured barriers to the desorption of H₂ from Si, Ge and diamond, and of HCl and HBr from Ge, with zero-point terms added and the lowest of our mechanisms for each, r²SCAN+rVV10 was off by 0.33 eV on average (15% of their mean size), and too high in 4. On the same structures the error was 0.34 eV (15%) in HSE06-D3(BJ), 0.43 eV (19%) in rev-vdW-DF2, 0.49 eV (21%) in RPBE. Of 8 differences over 0.3 eV between those cases, r²SCAN+rVV10 had the right sign in 8, and was off by 0.63 eV (39%) on average. Most of the references rest on desorption peaks with an assumed prefactor, and are uncertain by about 15%. The largest misses, on diamond, are each for one mechanism. RPBE has no dispersion term, so can put a state that dispersion binds, as it does a large adsorbed molecule, far too high. The methods' agreement is therefore also counted without it."], "members": [{"member": "Ge, at neighbouring atoms of two dimers in one row (Ge–H and Ge–H)", "r²SCAN+rVV10": 1.06, "HSE06-D3(BJ)": 1.0, "rev-vdW-DF2": 0.66, "RPBE": 0.51}, {"member": "Si, at neighbouring atoms of two dimers in one row (Si–H and Si–H)", "r²SCAN+rVV10": 1.89, "HSE06-D3(BJ)": 1.8, "rev-vdW-DF2": 1.63, "RPBE": 1.47}], "agreement": {"margin": 0.03, "all methods but RPBE": {"on_each_member's_sign": {"agree": 2, "disagree": 0}, "on_each_pair's_order": {"agree": 1, "disagree": 0}}, "all methods": {"on_each_member's_sign": {"agree": 2, "disagree": 0}, "on_each_pair's_order": {"agree": 1, "disagree": 0}}, "HSE06-D3(BJ) against r²SCAN+rVV10": {"on_each_member's_sign": {"agree": 2, "disagree": 0}, "on_each_pair's_order": {"agree": 1, "disagree": 0}, "mean_difference": -0.075, "mean_absolute_difference_as_percent_of_the_mean_size": 5.1, "mean_absolute_difference_in_changes_between_members_as_percent_of_their_mean_size": 3.6}, "rev-vdW-DF2 against r²SCAN+rVV10": {"on_each_member's_sign": {"agree": 2, "disagree": 0}, "on_each_pair's_order": {"agree": 1, "disagree": 0}, "mean_difference": -0.33, "mean_absolute_difference_as_percent_of_the_mean_size": 22.4, "mean_absolute_difference_in_changes_between_members_as_percent_of_their_mean_size": 16.9}, "RPBE against r²SCAN+rVV10": {"on_each_member's_sign": {"agree": 2, "disagree": 0}, "on_each_pair's_order": {"agree": 1, "disagree": 0}, "mean_difference": -0.485, "mean_absolute_difference_as_percent_of_the_mean_size": 32.9, "mean_absolute_difference_in_changes_between_members_as_percent_of_their_mean_size": 15.7}}}]}